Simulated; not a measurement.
{"series": "On amorphous AlOF, MCl₃ hands one Cl to one Al atom, and leaves with one of the surface's halogen atoms", "what_changes": "the central atom M", "about": "These values are gathered from the members' own records, and the series may have further members that aren't given here. A pair of members is compared in the methods that have both. The methods disagree on it if two put it in opposite orders, each by more than any stated margin, and it's otherwise too close to tell if one is within that margin. Signs are counted likewise. A percentage is null where the mean size is within the margin. Agreement between methods doesn't show that they're right.", "quantities": [{"quantity": "the largest rise on the whole way from the reactants to the products, any desorption included, in eV", "methods_and_checks": ["A model of a step in thermal atomic layer etching. Materials and reagents are varied systematically, so this pair needn't be a known or workable etch. A star marks what is bound to the surface. Each gas is the one written molecule, though some would condense or form dimers, as those of Al and Ga do strongly. Plane-wave PAW DFT on slabs in the DFT code, with no zero-point terms. A learned potential proposed the structures, r²SCAN+rVV10 converged them, and any other method is a single point on those. This sort missed our check against the temperatures at which chlorosilanes begin to exchange Cl for F on fluoride powders, which tests only an order. Over 14 cases, the path's highest point over the free reagent in r²SCAN+rVV10 put 16 of 22 like pairs (73%) in the measured order, where the mark was 75% and chance gives 50%. No other reagent or sort of surface was tested. Si(CH₃)₄, which doesn't react, lay above SiCl₄ on 5 of the 5 fluorides that have both values, where the mark was 5 of 6. No single step's measured barrier was found. RPBE has no dispersion term, so can put a state that dispersion binds, as it does a large adsorbed molecule, far too high. The methods' agreement is therefore also counted without it. A search with twice the effort and another seed led DFT to a highest saddle or a product over 0.1 eV lower in 8 of 28 repeated cases (by up to 1.19 eV), and to another sort of outcome in 3. On bare oxides alone, it found a lower one in 4 of 7. "], "members": [{"member": "Al", "note": "F* + AlCl₃ → Cl* + AlFCl₂. Al goes to a terminal F that isn't bonded to that Al atom. The Al–F bond is already made at the path's start, and its forming may have a barrier. In r²SCAN+rVV10 this path's own products lie 0.7 eV above the saddle. No path was converged up to one of its minima, so a higher saddle may lie there. Its path's highest saddle is another motion's. Only a part of the step has a saddle, so this path may rise further. Its starting surface lies 0.2 eV above its lowest form. In r²SCAN+rVV10 it is the leaving molecule's desorption (with any later settling of the surface), after the exchange, from the most strongly bound state that was found, into which no path was calculated. Along the path alone it's 2.32 eV. Its own record lists a doubt.", "r²SCAN+rVV10": 2.68, "HSE06-D3(BJ)": 2.59, "rev-vdW-DF2": 2.35, "RPBE": 1.6, "ωB97M-V": 2.63}, {"member": "B", "note": "F* + BCl₃ → Cl* + BFCl₂. B goes to a bridging F of the same Al atom. The barrier counts from a state in which one of the gas's ligands is also bonded to another metal atom than the reacting one, and so includes its release from there. No path was converged up to one of its minima, so a higher saddle may lie there. Its starting surface lies 0.2 eV above its lowest form. Its own record lists a doubt. It counts from the gas bound at another site. ", "r²SCAN+rVV10": 0.99, "HSE06-D3(BJ)": 1.01, "rev-vdW-DF2": 0.91, "RPBE": 0.96, "ωB97M-V": 0.96}, {"member": "Ga", "note": "F* + GaCl₃ → Cl* + GaFCl₂. Ga goes to a bridging F of the same Al atom. No path was found."}], "agreement": {"margin": 0.03, "all methods but RPBE": {"on_each_member's_sign": {"agree": 2, "disagree": 0}, "on_each_pair's_order": {"agree": 1, "disagree": 0}}, "all methods": {"on_each_member's_sign": {"agree": 2, "disagree": 0}, "on_each_pair's_order": {"agree": 1, "disagree": 0}}, "HSE06-D3(BJ) against r²SCAN+rVV10": {"on_each_member's_sign": {"agree": 2, "disagree": 0}, "on_each_pair's_order": {"agree": 1, "disagree": 0}, "mean_difference": -0.035, "mean_absolute_difference_as_percent_of_the_mean_size": 3.0, "mean_absolute_difference_in_changes_between_members_as_percent_of_their_mean_size": 6.5}, "rev-vdW-DF2 against r²SCAN+rVV10": {"on_each_member's_sign": {"agree": 2, "disagree": 0}, "on_each_pair's_order": {"agree": 1, "disagree": 0}, "mean_difference": -0.205, "mean_absolute_difference_as_percent_of_the_mean_size": 11.2, "mean_absolute_difference_in_changes_between_members_as_percent_of_their_mean_size": 14.8}, "ωB97M-V against r²SCAN+rVV10": {"on_each_member's_sign": {"agree": 2, "disagree": 0}, "on_each_pair's_order": {"agree": 1, "disagree": 0}, "mean_difference": -0.04, "mean_absolute_difference_as_percent_of_the_mean_size": 2.2, "mean_absolute_difference_in_changes_between_members_as_percent_of_their_mean_size": 1.2}, "RPBE against r²SCAN+rVV10": {"on_each_member's_sign": {"agree": 2, "disagree": 0}, "on_each_pair's_order": {"agree": 1, "disagree": 0}, "mean_difference": -0.555, "mean_absolute_difference_as_percent_of_the_mean_size": 30.2, "mean_absolute_difference_in_changes_between_members_as_percent_of_their_mean_size": 62.1}}}, {"quantity": "the adsorption energy, in eV", "methods_and_checks": ["A model of a step in thermal atomic layer etching. Materials and reagents are varied systematically, so this pair needn't be a known or workable etch. A star marks what is bound to the surface. Each gas is the one written molecule, though some would condense or form dimers, as those of Al and Ga do strongly. Plane-wave PAW DFT on slabs in the DFT code, with no zero-point terms. A learned potential proposed the structures, r²SCAN+rVV10 converged them, and any other method is a single point on those. This sort missed our check against the temperatures at which chlorosilanes begin to exchange Cl for F on fluoride powders, which tests only an order. Over 14 cases, the path's highest point over the free reagent in r²SCAN+rVV10 put 16 of 22 like pairs (73%) in the measured order, where the mark was 75% and chance gives 50%. No other reagent or sort of surface was tested. Si(CH₃)₄, which doesn't react, lay above SiCl₄ on 5 of the 5 fluorides that have both values, where the mark was 5 of 6. No single step's measured barrier was found. RPBE has no dispersion term, so can put a state that dispersion binds, as it does a large adsorbed molecule, far too high. The methods' agreement is therefore also counted without it. A search with twice the effort and another seed led DFT to a highest saddle or a product over 0.1 eV lower in 8 of 28 repeated cases (by up to 1.19 eV), and to another sort of outcome in 3. On bare oxides alone, it found a lower one in 4 of 7. "], "members": [{"member": "Al", "note": "F* + AlCl₃ → Cl* + AlFCl₂. The gas is bound as an adduct, by its Al to the surface's F. Its starting surface lies 0.2 eV above its lowest form. Its own record lists a doubt.", "r²SCAN+rVV10": -2.22, "HSE06-D3(BJ)": -2.2, "rev-vdW-DF2": -1.97, "RPBE": -1.15, "ωB97M-V": -2.19}, {"member": "B", "note": "F* + BCl₃ → Cl* + BFCl₂. The gas is bound as an adduct, by its B to the surface's O. Its starting surface lies 0.2 eV above its lowest form. Its own record lists a doubt.", "r²SCAN+rVV10": -1.1, "HSE06-D3(BJ)": -1.13, "rev-vdW-DF2": -0.89, "RPBE": 0.11, "ωB97M-V": -1.12}, {"member": "Ga", "note": "F* + GaCl₃ → Cl* + GaFCl₂. The gas is bound as an adduct, by its Ga to the surface's F. Its starting surface lies 0.2 eV above its lowest form. Its own record lists a doubt.", "r²SCAN+rVV10": -1.73, "HSE06-D3(BJ)": -1.7, "rev-vdW-DF2": -1.48, "RPBE": -0.68, "ωB97M-V": -1.71}], "agreement": {"margin": 0.03, "all methods but RPBE": {"on_each_member's_sign": {"agree": 3, "disagree": 0}, "on_each_pair's_order": {"agree": 3, "disagree": 0}}, "all methods": {"on_each_member's_sign": {"agree": 2, "disagree": 1}, "on_each_pair's_order": {"agree": 3, "disagree": 0}}, "HSE06-D3(BJ) against r²SCAN+rVV10": {"on_each_member's_sign": {"agree": 3, "disagree": 0}, "on_each_pair's_order": {"agree": 3, "disagree": 0}, "mean_difference": 0.00667, "mean_absolute_difference_as_percent_of_the_mean_size": 1.6, "mean_absolute_difference_in_changes_between_members_as_percent_of_their_mean_size": 5.4}, "rev-vdW-DF2 against r²SCAN+rVV10": {"on_each_member's_sign": {"agree": 3, "disagree": 0}, "on_each_pair's_order": {"agree": 3, "disagree": 0}, "mean_difference": 0.237, "mean_absolute_difference_as_percent_of_the_mean_size": 14.1, "mean_absolute_difference_in_changes_between_members_as_percent_of_their_mean_size": 3.6}, "ωB97M-V against r²SCAN+rVV10": {"on_each_member's_sign": {"agree": 3, "disagree": 0}, "on_each_pair's_order": {"agree": 3, "disagree": 0}, "mean_difference": 0.01, "mean_absolute_difference_as_percent_of_the_mean_size": 1.4, "mean_absolute_difference_in_changes_between_members_as_percent_of_their_mean_size": 4.5}, "RPBE against r²SCAN+rVV10": {"on_each_member's_sign": {"agree": 2, "disagree": 1}, "on_each_pair's_order": {"agree": 3, "disagree": 0}, "mean_difference": 1.11, "mean_absolute_difference_as_percent_of_the_mean_size": 65.9, "mean_absolute_difference_in_changes_between_members_as_percent_of_their_mean_size": 14.3}}}, {"quantity": "the reaction energy, in eV", "methods_and_checks": ["A model of a step in thermal atomic layer etching. Materials and reagents are varied systematically, so this pair needn't be a known or workable etch. A star marks what is bound to the surface. Each gas is the one written molecule, though some would condense or form dimers, as those of Al and Ga do strongly. Plane-wave PAW DFT on slabs in the DFT code, with no zero-point terms. A learned potential proposed the structures, r²SCAN+rVV10 converged them, and any other method is a single point on those. This sort missed our check against the temperatures at which chlorosilanes begin to exchange Cl for F on fluoride powders, which tests only an order. Over 14 cases, the path's highest point over the free reagent in r²SCAN+rVV10 put 16 of 22 like pairs (73%) in the measured order, where the mark was 75% and chance gives 50%. No other reagent or sort of surface was tested. Si(CH₃)₄, which doesn't react, lay above SiCl₄ on 5 of the 5 fluorides that have both values, where the mark was 5 of 6. No single step's measured barrier was found. RPBE has no dispersion term, so can put a state that dispersion binds, as it does a large adsorbed molecule, far too high. The methods' agreement is therefore also counted without it. A search with twice the effort and another seed led DFT to a highest saddle or a product over 0.1 eV lower in 8 of 28 repeated cases (by up to 1.19 eV), and to another sort of outcome in 3. On bare oxides alone, it found a lower one in 4 of 7. "], "members": [{"member": "Al", "note": "F* + AlCl₃ → Cl* + AlFCl₂. The surfaces before and after are each in the lowest form that was found with the ligand on that atom, and not the path's own. In that form, 1 of the surface's own O has changed site. That state's energy includes this, on which the methods can differ much. Any moves count from a rebuilt surface, 0.21 eV below the prepared one in r²SCAN+rVV10, in which the Al atom has 4 F and 2 O as neighbours. An O and an F have also traded sites about 5 Å from that atom, which gives 0.05 eV of that gain. Its own record lists a doubt.", "r²SCAN+rVV10": 0.05, "rev-vdW-DF2": 0.08, "RPBE": 0.18, "HSE06-D3(BJ)": 0.02, "ωB97M-V": 0.05}, {"member": "B", "note": "F* + BCl₃ → Cl* + BFCl₂. The surfaces before and after are each in the lowest form that was found with the ligand on that atom, and not the path's own. In that form, 1 of the surface's own O has changed site. That state's energy includes this, on which the methods can differ much. Any moves count from a rebuilt surface, 0.21 eV below the prepared one in r²SCAN+rVV10, in which the Al atom has 4 F and 2 O as neighbours. An O and an F have also traded sites about 5 Å from that atom, which gives 0.05 eV of that gain. Its own record lists a doubt.", "r²SCAN+rVV10": -0.32, "rev-vdW-DF2": -0.23, "RPBE": -0.14, "HSE06-D3(BJ)": -0.36, "ωB97M-V": -0.34}, {"member": "Ga", "note": "F* + GaCl₃ → Cl* + GaFCl₂. The surfaces before and after are each in the lowest form that was found with the ligand on that atom, and not the path's own. In that form, 1 of the surface's own O has changed site. That state's energy includes this, on which the methods can differ much. Any moves count from a rebuilt surface, 0.21 eV below the prepared one in r²SCAN+rVV10, in which the Al atom has 4 F and 2 O as neighbours. An O and an F have also traded sites about 5 Å from that atom, which gives 0.05 eV of that gain. Its own record lists a doubt.", "r²SCAN+rVV10": 0.63, "rev-vdW-DF2": 0.67, "RPBE": 0.73, "HSE06-D3(BJ)": 0.61, "ωB97M-V": 0.64}], "agreement": {"margin": 0.03, "all methods but RPBE": {"on_each_member's_sign": {"agree": 2, "disagree": 0, "too_close_to_tell": 1}, "on_each_pair's_order": {"agree": 3, "disagree": 0}}, "all methods": {"on_each_member's_sign": {"agree": 2, "disagree": 0, "too_close_to_tell": 1}, "on_each_pair's_order": {"agree": 3, "disagree": 0}}, "rev-vdW-DF2 against r²SCAN+rVV10": {"on_each_member's_sign": {"agree": 3, "disagree": 0}, "on_each_pair's_order": {"agree": 3, "disagree": 0}, "mean_difference": 0.0533, "mean_absolute_difference_as_percent_of_the_mean_size": 16.0, "mean_absolute_difference_in_changes_between_members_as_percent_of_their_mean_size": 6.3}, "HSE06-D3(BJ) against r²SCAN+rVV10": {"on_each_member's_sign": {"agree": 2, "disagree": 0, "too_close_to_tell": 1}, "on_each_pair's_order": {"agree": 3, "disagree": 0}, "mean_difference": -0.03, "mean_absolute_difference_as_percent_of_the_mean_size": 9.0, "mean_absolute_difference_in_changes_between_members_as_percent_of_their_mean_size": 2.1}, "ωB97M-V against r²SCAN+rVV10": {"on_each_member's_sign": {"agree": 3, "disagree": 0}, "on_each_pair's_order": {"agree": 3, "disagree": 0}, "mean_difference": -0.00333, "mean_absolute_difference_as_percent_of_the_mean_size": 3.0, "mean_absolute_difference_in_changes_between_members_as_percent_of_their_mean_size": 3.2}, "RPBE against r²SCAN+rVV10": {"on_each_member's_sign": {"agree": 3, "disagree": 0}, "on_each_pair's_order": {"agree": 3, "disagree": 0}, "mean_difference": 0.137, "mean_absolute_difference_as_percent_of_the_mean_size": 41.0, "mean_absolute_difference_in_changes_between_members_as_percent_of_their_mean_size": 8.4}}}]}